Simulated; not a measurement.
{"formula": "Ba2SbS3", "space_group": "Immm", "property": "electric field gradients and quadrupole couplings", "method": {"name": "r²SCAN+rVV10", "program": "dft", "known_error": "In our tests on 74 crystals, 83 quadrupole couplings of various elements lay typically 10% from the measured ones, and within 25% four times in five, though small ones can be far off."}, "notes": ["The gradients are for atoms at rest. Vzz is the tensor's principal value of largest size. A coupling is the size of eQVzz/h, for the isotope's tabulated quadrupole moment Q (Stone, IAEA, INDC(NDS)-0833, 2021). A site's number counts its element's sites in the structure's order.", "Spin–orbit coupling is left out, which can move the gradients at and beside Sb. In our tests it moved some heavy elements' by next to nothing, and Bi's in Bi₂Se₃ by over half."], "caution": "Some of these results are doubtful; see the notes after them.", "structure": {"cell": {"a": 4.105, "b": 5.151, "c": 16.569}, "sites": [["Ba", "4i", 0, 0, 0.3521], ["Sb", "2a", 0, 0, 0], ["S", "2d", 0.5, 0, 0.5], ["S", "4i", 0, 0, 0.1644]], "relaxed_in": "r²SCAN+rVV10", "starting_structure": "a calculated one from the Alexandria database"}, "values": {"sites": {"Ba": {"Vzz_1e21_V_per_m2": 3.82, "asymmetry": 0.13, "isotope": "137Ba", "quadrupole_coupling_size_MHz": 21.8, "highest_NQR_line_MHz": 10.9}, "Sb": {"Vzz_1e21_V_per_m2": -28.0, "asymmetry": 0.33, "Vzz_axis": "along a", "isotope": "121Sb", "quadrupole_coupling_size_MHz": 368, "highest_NQR_line_MHz": 108}, "S1": {"Vzz_1e21_V_per_m2": 12.1, "asymmetry": 0.28, "isotope": "33S", "quadrupole_coupling_size_MHz": 20.3, "highest_NQR_line_MHz": 10.3}, "S2": {"Vzz_1e21_V_per_m2": 5.25, "asymmetry": 0.04, "isotope": "33S", "quadrupole_coupling_size_MHz": 8.81, "highest_NQR_line_MHz": 4.41}}}, "ground_state": {"method": "r²SCAN+rVV10", "program": "dft", "energy_above_hull_meV_per_atom": 94, "magnetic_order": "none"}, "notes_on_the_results": {"notes": ["By Löwdin's projections, Sb's p orbital along the axis of Vzz holds 1.16 electrons, and the two across it 0.75 each on average. These counts move charge from anions to cations, so they compare only between sites with like neighbours, and to about 0.03 electron. In our tests such counts followed large changes of a gradient, but not always those of about 10%.", "At Ba, S1 and S2, a coarser mesh of k-points may change the gradient by up to a quarter, or by 0.04 × 10²¹ V/m² where it is small."]}, "run_times": {"this_property": ["r²SCAN+rVV10 single point with electric field gradients, 2 runs (6 atoms): 9 s (1,024 k-points) and 13 s (2,560 k-points) on 16 vCPUs (AMD EPYC).", "r²SCAN+rVV10 single point (6 atoms, 480 k-points): 23 s on 4 vCPUs (Intel Xeon).", "Together these used 7.4 vCPU-minutes."]}}